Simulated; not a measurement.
{"formula": "AgCu3In4Te8", "space_group": "P1", "property": "spin–orbit splittings at the band edges", "method": {"name": "r²SCAN with spin–orbit coupling", "program": "dft", "known_error": "In our tests on 11 semiconductors with no atom heavier than tellurium, r²SCAN's split-off energies were typically 5% under the measured ones (in Carrier and Wei, arXiv:cond-mat/0403409), while its gaps are usually too narrow, and its spin splittings have had only one test against measurement (Sakano et al., arXiv:1205.3005)."}, "notes": ["The bands, and so the gap, were made self-consistent with spin–orbit coupling, with no atom moved.", "The remaining notes are on the crystal's structure and ground state.", "The ground state's two gaps alone don't show whether spin–orbit coupling has inverted the bands.", "r²SCAN+rVV10 puts Cu's and Ag's filled d levels too high, so such a compound's gap is typically 0.6 to 1.1 eV too narrow, and can close.", "With spin–orbit coupling a gap in r²SCAN+rVV10 is usually too narrow, unless the bands are inverted, so it needn't be nearer the real one than the gap without."], "caution": "Some of these results are doubtful; see the notes after them.", "values": {"r²SCAN_gap_without_the_coupling_eV": 0.49, "r²SCAN_gap_with_the_coupling_eV": 0.3, "valence_top_at": "Γ", "conduction_bottom_at": "Γ", "valence_spin_splitting_meV": 0, "valence_spin_splitting_coefficient_α_eV_Å": 0.15, "conduction_spin_splitting_meV": 0, "conduction_spin_splitting_coefficient_α_eV_Å": 0.18}, "structure": {"cell": {"a": 6.255, "b": 7.669, "c": 11.719, "alpha": 77.33, "beta": 74.52, "gamma": 65.94}, "sites": [["Ag", "1a", 0, 0, 0], ["Cu", "1a", -0.002, 0.5024, 0.4978], ["Cu", "1a", 0.7463, 0.1274, 0.3798], ["Cu", "1a", 0.7517, 0.6254, 0.8675], ["In", "1a", 0.2471, 0.3764, 0.1273], ["In", "1a", 0.2506, 0.8768, 0.6197], ["In", "1a", 0.5002, 0.2561, 0.7444], ["In", "1a", 0.4981, 0.7466, 0.2529], ["Te", "1a", 0.0875, 0.813, 0.4357], ["Te", "1a", 0.1013, 0.3305, 0.9322], ["Te", "1a", 0.3682, 0.2085, 0.5452], ["Te", "1a", 0.4005, 0.6872, 0.0475], ["Te", "1a", 0.6386, 0.064, 0.1994], ["Te", "1a", 0.6573, 0.5658, 0.6828], ["Te", "1a", 0.8674, 0.9218, 0.8163], ["Te", "1a", 0.8731, 0.4206, 0.3301]], "relaxed_in": "r²SCAN+rVV10", "starting_structure": "a calculated one from the Materials Project"}, "ground_state": {"method": "r²SCAN+rVV10", "program": "dft", "energy_above_hull_meV_per_atom": 2, "magnetic_order": "none"}, "notes_on_the_results": {"notes": ["In so narrow a gap the coupling may have inverted the bands, which this calculation doesn't check.", "r²SCAN's gap with the coupling, 0.30 eV, is well under HSE06's with spin–orbit coupling, 0.75, which can make the spin splittings many times too large.", "Without the coupling, the valence edge at Γ has three levels within 9.1 meV. With it, the second pair of levels there lies 7.5 meV lower than the first, and the third 536 meV lower. The closest fit to one threefold level has a split-off energy of 533 meV. That doesn't count as a value, since without the coupling another level lies 670 meV lower, and the coupling here may be strong enough to mingle the two.", "Without the coupling, the conduction edge isn't a threefold level that lies clear of the other bands, so it gets no split-off energy.", "Spins at the valence edge: the band's two branches lie within 1 meV of each other. Near Γ they part by 2αk, with a linear coefficient α of 0.15 eV Å roughly along [1 0 0], 0.07 roughly along [1 −2 0], and next to nothing at right angles to both. The spins point towards the point or away from it, in a radial pattern. Their component along any one axis makes up at most 58% of their squared length, with each direction of k weighted by its splitting squared. Rashba's pattern makes up 4% of the spins' squared length, with the same weights.", "Spins at the conduction edge: the band's two branches lie within 1 meV of each other. Near Γ they part by 2αk, with a linear coefficient α of 0.18 eV Å roughly across [2 −3 −1] and next to nothing along it. The spins turn the opposite way to k as k goes round the point, in Dresselhaus's pattern. Their component along any one axis makes up at most 53% of their squared length, with each direction of k weighted by its splitting squared. Rashba's pattern makes up 2% of the spins' squared length, with the same weights."]}, "run_times": {"this_property": ["r²SCAN single point (16 atoms, 24 k-points): 39 s on 4 vCPUs (AMD EPYC).", "r²SCAN single point (16 atoms, 90 k-points): 39 s on 16 vCPUs (AMD EPYC).", "r²SCAN single point with band energies, 2 runs (16 atoms, 60 k-points): 21 s (bands at 7 k-points) and 2.0 min (bands at 172 k-points) on 16 vCPUs (AMD EPYC).", "r²SCAN+SOC single point with band energies (16 atoms, 40 k-points, with a search for the band edges over many further k-points): 2.5 min on 16 vCPUs (AMD EPYC).", "Together these used 91 vCPU-minutes."]}}